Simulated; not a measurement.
{"reaction": "LaCp2(NEt2) → LaCp2 + NEt2", "what": "Loss of NEt2 from bis(cyclopentadienyl)(diethylamido)lanthanum as a radical, in the gas", "ligands": {"Cp": "cyclopentadienyl", "NEt2": "diethylamido"}, "about": "Each species is calculated as one uncharged molecule in vacuum, in its lowest form found, whatever its form in a real solid, liquid or vapour. Molecules are chosen to fill series, and some have never been made.", "series": ["Loss of NEt2 from MCp2(NEt2) as a radical, in the gas", "Loss of X from LaCp2X as a radical, in the gas", "Loss of NEt2 from La(NEt2)Z2 as a radical, in the gas"], "method": {"program": "The DFT code, in Gaussian basis sets, with all electrons and scalar relativity (X2C).", "structures": "Shapes, conformers and spins were searched with the learned potential OrbMol-v2. The lowest few of each spin were then relaxed in PBE0-D3(BJ), which also gave the harmonic vibrations. That used x2c-TZVPPall on C and H, and the energies' basis on other atoms.", "energies": "Single points on those structures, each with a search for lower electronic states, in x2c-TZVPPall (quadruple zeta from K on) with added diffuse functions, and with no counterpoise correction. Open shells are unrestricted, and so is a singlet where that lowers it. Each species has the spin that is lowest in ωB97M-V, which is the main method. ωB97M(2) is a double hybrid. Its second-order term can fail badly for a partly filled d shell, above all in the first row.", "CCSD(T)": "On restricted Hartree–Fock orbitals, in x2c-TZVPPall, plus MP2's change on going to x2c-QZVPPall with added diffuse functions. Hf to Hg instead have cc-pwCVTZ-PP and cc-pwCVQZ-PP, with core potentials. The valence is correlated, with any shells just under it, and the rest is frozen. It isn't extrapolated to a complete basis.", "thermal_terms": "An ideal gas at 1 bar, of rigid rotors with PBE0-D3(BJ)'s unscaled harmonic vibrations. The entropy of modes under about 100 cm⁻¹ is damped by Grimme's formula. Only one conformer counts, so entropies and free energies of floppy molecules are rough. All the methods share these terms, and the spin–orbit shift.", "charges_and_bond_orders": "Intrinsic charges and spin populations come from the DFT code's own form of intrinsic atomic orbitals, and bond orders are Wiberg–Mayer indices in similar orbitals.", "spin_orbit_coupling": "Its shift is that of self-consistent two-component PBE0, in a triple-zeta basis with spin–orbit core potentials on heavy atoms. A light degenerate radical has its first-order lowering instead, and a free F, Cl or Br atom has its hydride's shift plus that lowering (an atom's from the DFT code's built-in PBE atom)."}, "check_against_measurements": "This reaction counts as unchecked, as the check had too few cases like it. On 30 measured transition metals' bond enthalpies (nearly all to F, Cl or methyl, and none of them to Zr or Hf), ωB97M-V is off by a mean of 18 kJ/mol (4.8%), and passes the marks that were set beforehand.", "check_of_the_search": "Of 139 random reactions that were searched again, with 2.5 times the effort and other random starts, 0 of 263 species and 2 of 32 saddles came out over 4 kJ/mol lower. The largest fall in a barrier was 41 kJ/mol (13%). The reaction enthalpies moved by a mean of 0.1 kJ/mol (0.04%). That leaves out 1 whose repeat hadn't ended.", "doubts": ["Some of these results are doubtful; see the notes after them."], "products_less_reactants": {"enthalpy_at_298_K_kJ_per_mol": {"ωB97M-V": 352.9, "PBE0-D3(BJ)": 325.7, "r²SCAN-D4": 318.7, "ωB97M(2)": 344.7, "CCSD(T)": 352.2}, "its_parts_kJ_per_mol": {"ωB97M-V electronic energy": 360.2, "spin–orbit shift": -0.1, "PBE0-D3(BJ) zero-point energy": -6.6, "heating to 298 K": -0.6}, "ωB97M-V_Gibbs_energy_at_1_bar_kJ_per_mol": {"298 K": 293, "500 K": 249, "700 K": 206}, "D3(BJ)_dispersion's_part_of_PBE0's_value_kJ_per_mol": 27.4}, "the_broken_bond_in_PBE0-D3(BJ)": {"ligand": "NEt2", "distances_Å": {"La–N": 2.292}, "bond_order": 0.9, "relaxed_force_constant_N_per_m": 170, "ligand's_intrinsic_charge_e": -0.33, "ligand's_Bader_charge_e": -0.66, "electronic_energy_to_part_the_unrelaxed_fragments_kJ_per_mol": 344, "their_relaxation_afterwards_kJ_per_mol": {"the rest": -8, "the ligand": -5}}, "ceilings_on_the_rate": {"method": "A rough ceiling, as no path was searched: the equilibrium constant, times the rate at which the two products would rejoin if every collision of hard spheres 5 Å across did so, and at most kT/h. A barrier to rejoining, a change of spin or the need to line up makes the real rate lower, perhaps by powers of ten. It's the forward rate alone, in the high-pressure limit, so a small molecule at a reactor's pressure can be far slower, and a surface far faster. The rates aren't checked against measurements, and an error of 10 kJ/mol changes one 8-fold at 300 °C. The methods share their entropies, whose error can be tenfold too, and isn't in the spread.", "200 °C": {"log10_of_the_rate_per_s": {"ωB97M-V": -18.4, "PBE0-D3(BJ)": -15.4, "r²SCAN-D4": -14.7, "ωB97M(2)": -17.5, "CCSD(T)": -18.4}, "spread_across_methods_in_powers_of_ten": 3.8, "in_ωB97M-V": {"set_by": "the products' parting", "ΔH_kJ_per_mol": 351, "log10_of_the_prefactor_of_exp(−ΔH/RT)_per_s": 20.3}}, "300 °C": {"log10_of_the_rate_per_s": {"ωB97M-V": -11.6, "PBE0-D3(BJ)": -9.1, "r²SCAN-D4": -8.5, "ωB97M(2)": -10.9, "CCSD(T)": -11.6}, "spread_across_methods_in_powers_of_ten": 3.1, "in_ωB97M-V": {"set_by": "the products' parting", "ΔH_kJ_per_mol": 350, "log10_of_the_prefactor_of_exp(−ΔH/RT)_per_s": 20.3}}, "400 °C": {"log10_of_the_rate_per_s": {"ωB97M-V": -6.8, "PBE0-D3(BJ)": -4.7, "r²SCAN-D4": -4.2, "ωB97M(2)": -6.2, "CCSD(T)": -6.8}, "spread_across_methods_in_powers_of_ten": 2.7, "in_ωB97M-V": {"set_by": "the products' parting", "ΔH_kJ_per_mol": 348, "log10_of_the_prefactor_of_exp(−ΔH/RT)_per_s": 20.2}}}, "species": [{"species": "LaCp2(NEt2)", "name": "bis(cyclopentadienyl)(diethylamido)lanthanum", "formula": "C14H20LaN", "spin": "singlet", "starts_relaxed": {"by the learned potential": 48, "by DFT, until clearly higher": 2}, "in_PBE0-D3(BJ)": {"bonds_to_the_centre": [{"ligand": "Cp", "count": 2, "binds": "by 5 of its 5 possible donor atoms", "distances_Å": {"La–C": [2.817, 2.818, 2.819, 2.835, 2.842]}, "sum_of_those_bonds'_orders": 1.01, "ligand's_intrinsic_charge_e": -0.41}, {"ligand": "NEt2", "count": 1, "distances_Å": {"La–N": 2.292}, "bond_order": 0.9, "relaxed_force_constant_N_per_m": 170, "ligand's_intrinsic_charge_e": -0.33}], "angles_degrees": {"Cp–La–Cp": [126], "Cp–La–N": [117]}, "centre's_charge_e": {"intrinsic": 1.15, "Bader": 1.95}, "dipole_moment_D": 1.01, "highest_filled_level_eV": -5.36, "orbital_gap_eV": 4.42, "zero_point_energy_kJ_per_mol": 795.8, "entropy_at_298_K_J_per_mol_K": 576, "strongest_harmonic_infrared_bands_[cm⁻¹,km/mol]": [[782, 443], [1038, 68], [1206, 144], [1224, 76], [2924, 445]], "atoms_Å": "La 0.000 0.000 0.000; C 2.274 0.186 -1.656; C 1.544 1.361 -1.949; C 1.601 2.199 -0.823; C 2.353 1.539 0.172; C 2.780 0.299 -0.349; H 2.445 -0.641 -2.332; H 1.054 1.587 -2.886; H 1.150 3.176 -0.735; H 2.601 1.937 1.147; H 3.385 -0.434 0.163; C -2.053 1.690 -1.004; C -2.567 0.380 -1.098; C -2.808 -0.092 0.210; C -2.424 0.918 1.109; C -1.955 2.021 0.358; H -1.782 2.327 -1.834; H -2.784 -0.152 -2.014; H -3.214 -1.057 0.476; H -2.506 0.872 2.186; H -1.612 2.964 0.760; C 0.715 -0.874 3.043; C 0.570 -2.227 2.365; N 0.244 -2.057 0.982; C 0.084 -3.285 0.266; C -0.252 -3.007 -1.191; H 0.961 -0.969 4.101; H -0.222 -0.304 2.990; H 1.521 -0.287 2.585; H -0.204 -2.809 2.898; H 1.510 -2.792 2.498; H 0.998 -3.904 0.307; H -0.716 -3.910 0.701; H 0.552 -2.442 -1.679; H -0.380 -3.925 -1.765; H -1.193 -2.449 -1.279"}}, {"species": "LaCp2", "name": "bis(cyclopentadienyl)lanthanum", "formula": "C10H10La", "spin": "doublet", "⟨S²⟩_in_ωB97M-V": 0.751, "starts_relaxed": {"by the learned potential": 32, "by DFT, until clearly higher": 2}, "in_PBE0-D3(BJ)": {"bonds_to_the_centre": [{"ligand": "Cp", "count": 1, "binds": "by 5 of its 5 possible donor atoms", "distances_Å": {"La–C": [2.745, 2.759, 2.76, 2.773, 2.783]}, "sum_of_those_bonds'_orders": 1.26, "ligand's_intrinsic_charge_e": -0.35}, {"ligand": "Cp", "count": 1, "binds": "by 5 of its 5 possible donor atoms", "distances_Å": {"La–C": [2.728, 2.752, 2.758, 2.793, 2.802]}, "sum_of_those_bonds'_orders": 1.25, "ligand's_intrinsic_charge_e": -0.35}], "angles_degrees": {"Cp–La–Cp": [129]}, "centre's_charge_e": {"intrinsic": 0.71, "Bader": 1.33}, "centre's_intrinsic_spin_population": 0.95, "dipole_moment_D": 2.79, "highest_filled_level_eV": -3.16, "orbital_gap_eV": 1.9, "zero_point_energy_kJ_per_mol": 436.6, "entropy_at_298_K_J_per_mol_K": 441, "strongest_harmonic_infrared_bands_[cm⁻¹,km/mol]": [[261, 32], [764, 126], [778, 149], [796, 33], [1033, 91]], "atoms_Å": "La 0.000 0.000 0.000; C 1.328 -2.401 0.289; C 1.629 -1.962 -1.016; C 0.455 -2.049 -1.793; C -0.576 -2.543 -0.972; C -0.040 -2.754 0.316; H 2.026 -2.481 1.109; H 2.596 -1.629 -1.365; H 0.362 -1.790 -2.837; H -1.592 -2.738 -1.283; H -0.574 -3.156 1.167; C 0.038 2.046 -1.839; C -0.129 2.722 -0.611; C 1.061 2.590 0.130; C 1.968 1.827 -0.629; C 1.338 1.495 -1.848; H -0.683 1.994 -2.641; H -1.011 3.268 -0.305; H 1.253 3.006 1.110; H 2.974 1.563 -0.339; H 1.782 0.935 -2.658"}}, {"species": "NEt2", "name": "diethylaminyl radical", "formula": "C4H10N", "smiles": "CC[N]CC", "spin": "doublet", "⟨S²⟩_in_ωB97M-V": 0.754}], "notes_on_the_results": {"doubts": ["CCSD(T) is unsure for LaCp2, whose T1 diagnostic is 0.070."]}, "run_times": ["search over shapes, conformers and spins, with the learned potential OrbMol-v2, 3 runs (15 to 36 atoms): 29 to 648 s each on 4 vCPUs (AMD EPYC).", "PBE0-D3(BJ) relaxations and vibrations, in the DFT code, 2 runs (21 to 36 atoms): 525 to 974 s each on 16 vCPUs (AMD EPYC).", "single points in four functionals, with PBE0's charges and bond orders, in the DFT code, 2 runs (21 to 36 atoms): 375 to 377 s each on 16 vCPUs (AMD EPYC).", "PBE0-D3(BJ) relaxations and vibrations, in the DFT code (15 atoms): 48 s on 4 vCPUs (AMD EPYC).", "single points in four functionals, with PBE0's charges and bond orders, in the DFT code (15 atoms): 64 s on 4 vCPUs (AMD EPYC).", "PBE0 single points without and with spin–orbit coupling, in the DFT code (36 atoms): 64 s on 16 vCPUs (AMD EPYC).", "CCSD(T) in a triple-zeta basis, and MP2 in a quadruple-zeta one, in the DFT code (36 atoms): 128 s on one H200.", "PBE0 single points without and with spin–orbit coupling, in the DFT code (21 atoms): 123 s on 8 vCPUs (AMD EPYC).", "CCSD(T) in a triple-zeta basis, and MP2 in a quadruple-zeta one, in the DFT code (21 atoms): 235 s on one H100.", "PBE0 single points without and with spin–orbit coupling, in the DFT code (15 atoms): 57 s on 4 vCPUs (AMD EPYC).", "CCSD(T) in a triple-zeta basis, and MP2 in a quadruple-zeta one, in the DFT code (15 atoms): 129 s on 16 vCPUs (AMD EPYC).", "PBE0-D3(BJ) single points of the two unrelaxed fragments, in the DFT code (21 atoms): 66 s on 16 vCPUs (AMD EPYC)."]}